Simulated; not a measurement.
{"formula": "Pr", "space_group": "P6_3/mmc", "property": "magnetic moments under pressure", "method": {"name": "r²SCAN, from cells of slightly less and more volume with the shape and atoms relaxed, at 0 K", "program": "our DFT code", "known_error": "In our tests of r²SCAN on three strongly magnetic metals, the net moment's fall with pressure was within 12% of the measured one in two of them, but three times too small in YFe₂, and in 29 crystals whose d ln m/d ln V was 1 or more, another meta-GGA found no magnetic order in half, and typically differed by a factor of two in the rest; none of those tests used our PAW files with 4f in the core."}, "notes": ["The remaining notes are on the crystal's structure and ground state.", "Pr is calculated as trivalent, with its 4f electrons held in the core, so their moment and levels are left out. Its PAW file is pslibrary's, regenerated with an added f projector that was set by agreement with VASP."], "caution": "The crystal's structure or ground state is in some doubt; see the notes after the results.", "structure": {"cell": {"a": 3.768, "c": 6.089}, "sites": [["Pr", "2c", "1/3", "2/3", 0.25]], "relaxed_in": "r²SCAN", "starting_structure": "a calculated one from the Materials Project"}, "values": {"log_moment_slope_with_log_volume": null, "hydrostatic_bulk_modulus_GPa": null}, "ground_state": {"method": "r²SCAN", "program": "our DFT code", "energy_above_hull_meV_per_atom": 26, "magnetic_order_without_4f_moments": "ferromagnetic"}, "notes_on_the_results": {"notes": ["Under pressure the stress doesn't follow the strain smoothly, as happens near a transition, so the numbers that follow may be far off, and don't count as results. With 2% less and more volume (steps of 0.02 in ln V), and the shape and atoms relaxed, in the same magnetic order, the pressure changes by +0.26 and −0.50 GPa, which is a bulk modulus of 18.9 GPa. Each 1% of volume changes a by 0.23% and c by 0.54%. The moments are lost when squeezed, so no slope is given. From the squeezed cell to the stretched one, the integral of the spin density's size is 0.000, 0.398 and 0.489 μB per atom.", "The remaining notes are on the crystal's structure and ground state.", "The crystal's relaxation began in space group Cmcm with 2 atoms in the primitive cell, and ended within 0.03 Å of the higher symmetry of space group P6_3/mmc.", "Another structure of this formula, a measured one (COD 9008527) in space group P6_3/mmc too but with its atoms arranged differently, lies 26 meV per atom below the crystal.", "DFT often gives a metal weak moments, outside its 4f shells, that the real one lacks, so this one's may not be real. In the real crystal, ordered 4f spins can induce such weak moments, and set their order."]}, "run_times": {"this_property": ["Our DFT code, r²SCAN relaxation in a fixed cell, 10 runs (2 atoms, 2,800 k-points, spin-polarised): from 13 s (1 step) to 3.8 min (3 steps) on 16 vCPUs, summing to 9.1 min."]}}